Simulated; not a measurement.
{"formula": "Ca3Lu4O9", "space_group": "R3", "property": "second-order optical susceptibility", "method": {"name": "r²SCAN perturbation theory to third order, for the electrons at low frequency with the ions held", "program": "The DFT code, with our own scripts for the figures over directions", "known_error": "In our tests on 17 crystals with gaps over 1.5 eV in r²SCAN, a main entry was typically 15% from the one measured with infrared light and at worst 3 times it, in NaNO₂, and small entries were far rougher."}, "notes": ["The response has local fields but no excitons, and keeps r²SCAN's own gap, which is about 4.2 eV on its k-mesh, though a mesh can miss the band edges.", "d is half of χ⁽²⁾, in Voigt's notation with x along a and z along c. Symmetry, and Kleinman's at low frequency, gives the entries that aren't listed, and all change sign in the inverted crystal.", "A powder's d is Kurtz and Perry's root mean square over orientations, which ignores phase matching. The largest d is a size, without its sign.", "Miller's ratio is the powder's d over the cube of the mean linear susceptibility.", "The remaining notes are on the crystal's structure and ground state.", "The gap in r²SCAN is typically 20 to 30% too narrow, by our tests."], "values": {"powder_d_pm_per_V": 1.36, "largest_d_with_pump_and_harmonic_polarised_alike_pm_per_V": 1.97, "light_polarised_for_that_d": "at θ = 89° from z and φ = 58° from x", "d_pm_per_V": {"d11": -1.96, "d22": -0.22, "d33": 0.14, "d31": 0.03}, "refractive_indices_for_light_polarised": {"across c": 1.922, "along c": 1.936}, "miller_ratio_pm_per_V": 0.068}, "structure": {"cell": {"a": 5.705, "c": 24.493}, "sites": [["Ca", "3a", 0, 0, 0], ["Ca", "3a", 0, 0, 0.1749], ["Ca", "3a", 0, 0, 0.5614], ["Lu", "3a", 0, 0, 0.3054], ["Lu", "3a", 0, 0, 0.4308], ["Lu", "3a", 0, 0, 0.7431], ["Lu", "3a", 0, 0, 0.8702], ["O", "9b", 0.0246, 0.7167, 0.3701], ["O", "9b", 0.0585, 0.3444, 0.4793], ["O", "9b", 0.0575, 0.7159, 0.919]], "relaxed_in": "r²SCAN", "starting_structure": "a guess, made by putting other elements into another crystal's structure, and relaxing or resizing it with learned potentials"}, "ground_state": {"method": "r²SCAN", "program": "dft", "energy_above_hull_meV_per_atom": 96, "magnetic_order": "none"}, "run_times": {"this_property": ["r²SCAN DFPT Raman tensors and χ⁽²⁾ with their ground state (16 atoms, 3×3×3 k-mesh, 4×4×4 k-mesh for the density and further k-points of its own for the field's response): 1.9 min on 16 vCPUs (AMD EPYC)."]}}